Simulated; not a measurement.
{"formula": "SrB4O7", "space_group": "Pmn2_1", "property": "surface energy and band edges", "of": {"face": "(1 1 0)", "termination": "SrO, with O at 0.51 Å beneath it as cut"}, "method": {"name": "r²SCAN on a slab, with HSE06 for the band edges that are marked so", "program": "dft", "known_error": "In our tests on ten faces, ionisation energies were on average 0.4 eV off in HSE06 and 0.8 in r²SCAN, and up to 1.1 and 1.7 too low (MgO), and seven faces' affinities 0.3 and 0.4 eV off on average, and up to 0.9 and 1.2; the surface energy is untested."}, "notes": ["The band edges are the crystal's own, and leave out the face's states in the gap.", "The cut breaks 24.4 Sr–O (2.55 to 3.06 Å) and 8.1 B–O (1.45 to 1.53 Å) bonds per nm², for the two new faces together.", "The slab is bare and stoichiometric. A learned potential (PET-OMat) chose its cut and starting positions, from which r²SCAN relaxed it, with its middle held. A reconstruction may have been missed.", "The remaining notes are on the crystal's structure and ground state.", "The gap in r²SCAN is typically 20 to 30% too narrow, by our tests."], "caution": "Some of these results are doubtful; see the notes after them.", "values": {"surface_energy_J_per_m2": 1.09, "ionisation_energy_eV": 6.57, "electron_affinity_eV": -1.44, "ionisation_energy_hse06_eV": 7.43, "electron_affinity_hse06_eV": -1.79, "gap_at_face_eV": 5.25, "filled_surface_states_above_valence_top_eV": 0.45, "empty_surface_states_below_conduction_bottom_eV": 2.31, "tensile_surface_stress_averaged_over_directions_N_per_m": 0.1, "outer_atoms_move_out_from_slab_middle_A": {"Sr": -0.18, "O": 0.03}}, "structure": {"cell": {"a": 10.719, "b": 4.429, "c": 4.238}, "sites": [["Sr", "2a", 0, 0.2117, 0], ["B", "4b", 0.1217, 0.674, 0.4707], ["B", "4b", 0.249, 0.8218, 0.9954], ["O", "2a", 0, 0.7722, 0.5766], ["O", "4b", 0.1355, 0.7266, 0.1346], ["O", "4b", 0.1414, 0.357, 0.5421], ["O", "4b", 0.2223, 0.868, 0.6383]], "relaxed_in": "r²SCAN", "starting_structure": "a measured one from the Crystallography Open Database", "slab": {"atoms": 120, "thickness_A": 20.5, "surface_cell": {"a": 4.24, "b": 11.6, "gamma": 90.0}}}, "ground_state": {"method": "r²SCAN", "program": "dft", "energy_above_hull_meV_per_atom": 0, "magnetic_order": "none"}, "notes_on_the_results": {"notes": ["The lowest of the face's empty states lies only 0.87 eV under the vacuum level, and so may reach well outside the face.", "The face's states suggest that broken B–O bonds are left dangling, and a face that rebonds can have a far lower energy and other band edges.", "The gap is wider than any in our tests, so the band edges may be off by more than in those."]}, "run_times": {"this_property": ["The learned potential PET-OMat, first guess at the structure, which DFT may not use (24 atoms): 24 s on 4 vCPUs (Intel Xeon).", "The learned potential PET-OMat, screening and relaxations of candidate slabs, 3 runs (at most 128 atoms): from 1.9 min (1 face) to 6.8 min (13 faces) on 16 vCPUs, summing to 11 min.", "r²SCAN relaxation in a fixed cell, 8 runs (cell with vacuum): from 18 s (24 atoms, 16 k-points, 5 steps) to 71 s (120 atoms, 8 k-points, 7 steps) on 16 vCPUs (AMD EPYC), summing to 5.3 min.", "r²SCAN single point, 10 runs: from 12 s (48 atoms, 45 k-points) to 56 s (120 atoms, 10 k-points, cell with vacuum) on 16 vCPUs (AMD EPYC), summing to 5.0 min.", "r²SCAN single point, 7 runs: from 14 s (24 atoms, 75 k-points) to 53 s (72 atoms, 6 k-points, cell with vacuum) on 4 vCPUs (AMD EPYC), summing to 2.8 min.", "r²SCAN single point with band energies, 4 runs (cell with vacuum): from 71 s (48 atoms, 25 k-points, bands at 56 k-points) to 2.3 min (120 atoms, 10 k-points, bands at 21 k-points) on 16 vCPUs (AMD EPYC), summing to 7.3 min.", "r²SCAN single point with band energies, 2 runs (24 atoms, 36 k-points, bands at 1 k-point): 12 to 14 s each on 4 vCPUs (AMD EPYC).", "HSE06 single point with band energies (24 atoms, 36 k-points, bands at 3 k-points): 26 s on 16 vCPUs (AMD EPYC).", "HSE06 single point, 4 runs (cell with vacuum): from 61 s (24 atoms, 9 k-points) to 15 min (72 atoms, 6 k-points) on 16 vCPUs (AMD EPYC), summing to 31 min.", "Together these used 16 vCPU-hours.", "These runs were for 4 cuts of its faces together."]}}